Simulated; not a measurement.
{"formula": "Nb3V3Rh2", "space_group": "R32", "property": "electric field gradients and quadrupole couplings", "method": {"name": "r²SCAN", "program": "dft", "known_error": "In our tests on 74 crystals, 83 quadrupole couplings of various elements lay typically 10% from the measured ones, and within 25% four times in five, though small ones can be far off."}, "notes": ["The gradients are for atoms at rest. Vzz is the tensor's principal value of largest size. A coupling is the size of eQVzz/h, for the isotope's tabulated quadrupole moment Q (Stone, IAEA, INDC(NDS)-0833, 2021)."], "caution": "Some of these results are doubtful; see the notes after them.", "values": {"sites": {"Nb": {"Vzz_1e21_V_per_m2": 10.3, "asymmetry": 0.02, "Vzz_axis": "towards a neighbouring V", "isotope": "93Nb", "quadrupole_coupling_size_MHz": 79.5, "highest_NQR_line_MHz": 13.2}, "V": {"Vzz_1e21_V_per_m2": 0.87, "asymmetry": 0.01, "isotope": "51V", "quadrupole_coupling_size_MHz": 1.09, "highest_NQR_line_MHz": 0.235}, "Rh": {"Vzz_1e21_V_per_m2": -0.12, "asymmetry": 0.0}}}, "structure": {"cell": {"a": 7.006, "c": 8.613}, "sites": [["Nb", "9d", 0.2534, 0, 0], ["V", "9e", 0.7543, 0, 0.5], ["Rh", "6c", 0, 0, 0.2533]], "relaxed_in": "r²SCAN", "starting_structure": "a calculated one from the Open Quantum Materials Database"}, "ground_state": {"method": "r²SCAN", "program": "dft", "energy_above_hull_meV_per_atom": 43, "magnetic_order": "none"}, "notes_on_the_results": {"notes": ["Among the atoms of Nb, Vzz lies along 3 different directions.", "By Löwdin's projections, Nb's d orbitals hold 4.40 electrons, and dxy + dx²−y² − (dxz + dyz)/2 − dz² is −0.36, with z along the axis of Vzz. These counts move charge from anions to cations, so they compare only between sites with like neighbours, and to about 0.03 electron. A positive imbalance makes Vzz more positive, but uneven p orbitals, which aren't counted, often outweigh it.", "At V and Rh, a coarser mesh of k-points may change the gradient by up to a quarter, or by 0.04 × 10²¹ V/m² where it is small."]}, "run_times": {"this_property": ["r²SCAN single point with electric field gradients (8 atoms, 3,456 k-points): 27 s on 16 vCPUs (AMD EPYC).", "r²SCAN single point with electric field gradients (8 atoms, 1,458 k-points): 43 s on 4 vCPUs (AMD EPYC).", "r²SCAN single point (8 atoms, 686 k-points): 57 s on 4 vCPUs (Intel Xeon).", "Together these used 14 vCPU-minutes."]}}